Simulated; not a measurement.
{"formula": "GdFe4B", "space_group": "P6/mmm", "property": "magnetic ground state among collinear orders", "method": {"name": "r²SCAN", "program": "dft", "known_error": "On metals of V to Ni other than oxides and halides in our tests, it told rightly whether a magnet has a net moment or is an antiferromagnet in 82 of 96, made strong magnets' net moments 14% too large on average, and gave moments to 13 of 22 that have no magnetic order. Its competing phases and elements may have used one too. Put on one zero, their energies agreed within 0.13 meV per atom in nine of ten, but about one magnetic run in fifty ended in another state."}, "notes": ["The moments are spins alone, and a site's is that within a sphere whose radius is about 0.4 of its atom's shortest bond.", "A label such as Gd1 counts that element's sites, in the structure's order.", "Moments that are too large can reverse the polarisation's sign, as they do in iron.", "In our tests r²SCAN made most magnetic metals' net moments too large, a few by over half. A weak moment can be several times too large, and even a large one may not be real."], "caution": "Some of these results are doubtful; see the notes after them.", "structure": {"cell": {"a": 5.093, "c": 7.072}, "sites": [["Gd", "1a", 0, 0, 0], ["Gd", "1b", 0, 0, 0.5], ["Fe", "2c", "1/3", "2/3", 0], ["Fe", "6i", 0.5, 0, 0.2851], ["B", "2d", "1/3", "2/3", 0.5]], "relaxed_in": "r²SCAN", "starting_structure": "a calculated one from the Materials Project"}, "values": {"magnetic_order": "ferrimagnetic", "kind_of_order_is_decided_in_this_method": true, "net_moment_μB_per_formula_unit": 1.36, "magnetisation_T": 0.2, "site_moments_μB": {"Gd1": -7.35, "Gd2": -7.31, "Fe1": 2.82, "Fe2": 2.3, "B": -0.19}, "spin_polarisation_at_fermi_level_percent": -19, "list_of_orders": [{"order": "the ground state's order (spins opposed in none of the Fe1–Fe2 pairs at 2.50 Å, none of the Fe2–Fe2 pairs at 3.02 Å, none of the Gd1–Gd2 pairs at 3.53 Å and all of the Fe1–Gd1 pairs at 2.95 Å)", "energy_meV_per_magnetic_atom": -88}, {"order": "spins opposed in none of the Fe1–Fe2 pairs at 2.50 Å, all of the Fe2–Fe2 pairs at 3.02 Å, half of the Gd1–Gd2 pairs at 3.53 Å and all of the Fe1–Gd1 pairs at 2.95 Å", "energy_meV_per_magnetic_atom": -51}, {"order": "spins opposed in none of the Fe1–Fe2 pairs at 2.50 Å, none of the Fe2–Fe2 pairs at 3.02 Å, all of the Gd1–Gd2 pairs at 3.53 Å and all of the Fe1–Gd1 pairs at 2.95 Å", "energy_meV_per_magnetic_atom": -45}, {"order": "parallel spins", "energy_meV_per_magnetic_atom": 0}, {"order": "spins opposed in all of the Fe1–Fe2 pairs at 2.50 Å, none of the Fe2–Fe2 pairs at 3.02 Å, none of the Gd1–Gd2 pairs at 3.53 Å and none of the Fe1–Gd1 pairs at 2.95 Å", "energy_meV_per_magnetic_atom": 166}]}, "ground_state": {"method": "r²SCAN", "program": "dft", "energy_above_hull_meV_per_atom": 0}, "notes_on_the_results": {"notes": ["By their coarse meshes of k-points, the list's energies can be several meV off.", "The polarisation is averaged over about 0.1 eV, and is negative since it favours the minority spin.", "One compound that might be among its lowest competing phases, Gd₂Fe₇B₇ (from the Materials Project, space group Pccn, with 128 atoms in its primitive cell), went uncalculated, so the energy above the hull may be too low.", "Spins are parallel out to 2.55 Å, and opposed in all of the Fe1–Gd1 pairs at 2.94 Å and in all of the Fe2–Gd2 pairs at 2.97 Å.", "This is the lowest state found from 86 collinear starts. The list's distances and energies, per Gd or Fe atom, are from rougher runs with fewer k-points, on the structure relaxed from parallel spins. With the two compared states relaxed and with the full k-points, this state lies 89 meV per Gd or Fe atom below parallel spins. The list leaves out further states, from −41 up."]}}